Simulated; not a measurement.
{"formula": "SO2Cl2", "space_group": "Fdd2", "property": "band gap under pressure", "method": {"name": "r²SCAN+rVV10, from cells of slightly less and more volume with the shape and atoms relaxed, at 0 K", "program": "dft", "known_error": "In our tests of r²SCAN on nine mostly stiff crystals without moments, the gap's dE/d ln V was on average 1.0 eV from the measured one and its dE/dP 7 meV per GPa, though a soft crystal's error per GPa can be many times that."}, "notes": ["Its molecules, chains or layers are only weakly bound to one another, so the modulus, and any slope per GPa, is rough.", "The remaining notes are on the crystal's structure and ground state.", "In a crystal of molecules, the gap in r²SCAN+rVV10 was typically 35 to 45% narrower than by G₀W₀ in our tests."], "caution": "Some of these results are doubtful; see the notes after them.", "structure": {"cell": {"a": 9.99, "b": 14.542, "c": 5.701}, "sites": [["S", "8a", 0, 0, 0], ["Cl", "16b", 0.1077, 0.206, 0.4736], ["O", "16b", 0.0512, 0.0781, 0.8792]], "relaxed_in": "r²SCAN+rVV10", "starting_structure": "a calculated one from the Materials Project"}, "values": {"gap_slope_with_pressure_meV_per_GPa": -0.5, "gap_slope_with_log_volume_eV": 0.01, "least_direct_gap_slope_with_log_volume_eV": 0.0, "hydrostatic_bulk_modulus_GPa": 10.4}, "ground_state": {"method": "r²SCAN+rVV10", "program": "dft", "energy_above_hull_meV_per_atom": 0, "band_gap_eV": 4.32, "magnetic_order": "none"}, "notes_on_the_results": {"notes": ["With 2% less and more volume (steps of 0.02 in ln V), and the shape and atoms relaxed, the pressure changes by +0.23 and −0.19 GPa, which is a bulk modulus of 10.4 GPa. Each 1% of volume changes a by 0.37%, b by 0.49% and c by 0.14%.", "The r²SCAN+rVV10 gap changes by +1 meV when squeezed and by +1 meV when stretched, so dE/d ln V is 0.01 eV and dE/dP is −0.5 meV per GPa. The two sides differ, so that slope is rough.", "The gap stays direct, so the least direct gap has nearly the same slope.", "Its elastic constants didn't settle whether the structure is mechanically stable, and these results are for it with its symmetry kept.", "A slope of under 1 eV in the volume is within the method's error, so even its sign is unsure."]}, "run_times": {"this_property": ["r²SCAN+rVV10 relaxation in a fixed cell, 8 runs (10 atoms, 240 k-points): from 6 s (2 steps) to 20 s (5 steps) on 16 vCPUs, summing to 1.7 min.", "r²SCAN+rVV10 single point with band energies, 3 runs (10 atoms, 48 k-points, bands at 52 k-points): 17 to 18 s each on 4 vCPUs (Intel Xeon), summing to 52 s.", "Together these used 30 vCPU-minutes."]}}